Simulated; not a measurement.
{"formula": "La2ZnGa", "space_group": "P4/mmm", "property": "relaxed structure and formation energy", "method": {"name": "r²SCAN", "program": "dft", "known_error": "On alloys and other crystals with few anions or none in our tests, it missed measured formation enthalpies by 0.05 eV per atom and volumes by 1.5% on average. Its competing phases and elements may have used any of our builds. Put on one zero, their energies agreed within 0.13 meV per atom in nine of ten, but about one magnetic run in fifty ended in another state."}, "notes": ["A learned potential took the relaxation's first steps, and DFT finished it. No distortion of lower symmetry was looked for, except any that an order of spins or orbitals brings, so the crystal may be unstable against one.", "The hull is built from a list of measured and predicted phases of these elements, in the same method. Most of those were relaxed by a learned potential and then loosely by DFT, which in a few left the potential's cell as it was.", "The states at the Fermi level are averaged over about 0.1 eV.", "The formation energy is relative to double hcp La, hcp Zn and α-Ga."], "structure": {"cell": {"a": 5.325, "c": 3.769}, "sites": [["La", "2e", 0, 0.5, 0.5], ["Zn", "1a", 0, 0, 0], ["Ga", "1c", 0.5, 0.5, 0]], "relaxed_in": "r²SCAN", "before_relaxation": {"source": "a calculated one from the Alexandria database", "space_group": "P4/mmm", "cell": {"a": 5.328, "c": 3.761}, "sites": [["La", "2e", 0, 0.5, 0.5], ["Zn", "1a", 0, 0, 0], ["Ga", "1c", 0.5, 0.5, 0]]}}, "values": {"formation_energy_eV_per_atom": -0.478, "energy_above_hull_meV_per_atom": 37, "cohesive_energy_eV_per_atom": 3.52, "band_gap_eV": 0.0, "states_at_fermi_level_per_eV_per_atom": 1.15, "unenhanced_sommerfeld_coefficient_mJ_per_K2_per_mol_of_atoms": 2.72, "density_g_per_cm3": 6.42, "volume_Å3_per_atom": 26.72, "magnetic_order": "none", "dimensions_of_bonding": 3, "is_polar": false, "nearest_neighbours_Å": {"La–Ga": 3.26, "La–Zn": 3.26}, "neighbours": {"La": "4 Zn at 3.26 Å, 4 Ga at 3.26 Å and 6 La at 3.77 Å", "Zn": "8 La at 3.26 Å [cube]", "Ga": "8 La at 3.26 Å [cube]"}, "shortest_distances_of_other_pairs_Å": {"Zn–Ga": 3.77, "Zn–Zn": 3.77, "Ga–Ga": 3.77}, "lowest_mixture_of_other_formulas": [{"formula": "La5Ga3", "space_group": "P4/ncc", "share_of_atoms": 0.5, "formation_energy_eV_per_atom": -0.557, "structure_is_from": "the Materials Project"}, {"formula": "LaZn2", "space_group": "Imma", "share_of_atoms": 0.375, "formation_energy_eV_per_atom": -0.4, "structure_is_from": "the Materials Project"}, {"formula": "LaGa", "space_group": "Cmcm", "share_of_atoms": 0.125, "formation_energy_eV_per_atom": -0.69, "structure_is_from": "the Materials Project"}], "energy_above_that_mixture_meV_per_atom": 37}, "notes_on_the_results": {"notes": ["Another structure of this formula, one from the Materials Project in space group Fm-3m, lies 12 meV per atom below the crystal. That structure has a formation energy of −0.490 eV per atom and 26.6 Å³ per atom, and is listed with 4 atoms in its primitive cell. On its own mesh of k-points, that structure's gap is zero in r²SCAN.", "No lower state came from starting with parallel or opposed spins."]}, "run_times": {"relaxation_and_ground_state": ["The learned potential PET-MAD, first guess at the structure, which DFT may not use (4 atoms): 18 s on 4 vCPUs (AMD EPYC).", "r²SCAN single point, 12 runs: from 5 s (4 atoms, 384 k-points, light settings) to 20 s (8 atoms, 160 k-points, spin-polarised, light settings) on 4 vCPUs, summing to 2.2 min.", "r²SCAN relaxation (4 atoms, 350 k-points, 4 steps): 12 s on 4 vCPUs (AMD EPYC).", "r²SCAN relaxation (4 atoms, 1,944 k-points, 5 steps): 10 s on 16 vCPUs (AMD EPYC).", "r²SCAN single point with band energies (4 atoms, 432 k-points, bands at 213 k-points): 13 s on 4 vCPUs (AMD EPYC).", "Together these used 14 vCPU-minutes."]}}